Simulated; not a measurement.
{"reaction": "[VF₆]⁻ + F⁻ ⇌ [VF₇]²⁻", "what": "Binding of F⁻, to give V(V) with 7 × fluoride, at a net charge of −2", "ligand": {"name": "fluoride", "as_a_neutral_molecule": "HF", "SMILES_without_its_movable_protons,_and_with_its_donors_numbered": "[F-:1]"}, "about": "An equilibrium in water at 25 °C and infinite dilution, of the sort that decides what wet etches, cleans and polishes dissolve and keep in solution. A complex here has one central atom, and is given in its lowest form found, with whatever number of bound waters that has. Ions and ligands are crossed to fill series, so many of these species would really precipitate, polymerise or react further, or form too slowly to be seen, and none of that is considered.", "series": ["Binding of F⁻, to give M(V) with 7 × fluoride, at a net charge of −2", "Binding of L, with a charge of −1, to give V(V) with 7 × L, at a net charge of −2", "Binding of F⁻, to give V(V) with n × fluoride, at a net charge of +5 − n"], "method": {"solvent": "There are two models of the water, both inside a continuum. The fuller one gives each solute 12 explicit outer waters, beyond any that are bound to its centre. The other has no outer waters. The continuum has no hydrogen bonds, and hydrates small or highly charged ions too weakly, so without outer waters a reaction that neutralises charge is often too favourable by many powers of ten.", "structures": "The learned potential OrbMol-v2, with a cheap continuum and corrections from DFT, searched the number of bound waters, the donors, the protons' places, the shape and the conformation. The lowest forms were then relaxed in B3LYP-D4 by PySCF, in C-PCM water with SMD's radii, with def2-SVP on H to F, def2-TZVP on heavier atoms (less the main groups' f functions), and diffuse functions on N, chalcogens and halogens. They were ranked by their free energy in ωB97M-V, the main method, less 8 kJ/mol for each bound water, which is our estimate of its gain from outer waters. The lowest was given outer waters, as were any close second and any likely form with one or two more bound waters, which may last only among outer ones. The lowest of those was then taken, by that method and the potential's vibrations, or by DFT's own where those were in doubt. It's used in every method. The model with no outer waters uses the form from which that cluster was begun, which needn't be its own lowest. Except under its clusters, a species is described below as it is with no outer waters.", "outer_waters": "The learned potential searched about 250 arrangements of the outer waters on that form, and B3LYP-D4 relaxed the whole of the likeliest cluster in which the solute keeps its protons and ligands. Its vibrations are from one-sided differences of DFT's forces, less the potential's estimate of their anharmonic error. A solute X has the chemical potential of X(H₂O)₁₂, less that of (H₂O)₁₂ at a twelfth of the liquid's concentration. One minimum so stands for the liquid's many arrangements. Bound waters may come off as it relaxes, which leaves more than 12 outer ones, and those further ones are subtracted at water's own chemical potential. The solute's conformation isn't searched again among the waters, so it may keep an inner hydrogen bond that they would really open. A free ligand, or an ion with only water's ligands, usually has the mean of two or three independent searches. Any CCSD(T) value with outer waters is ωB97M-V's, plus what CCSD(T) changes in the reaction without them, in which each proton is for this counted as H₃O⁺ less H₂O. There is none if a species has another form among the waters.", "free_energies": "All methods share the terms for nuclear motion: a rigid rotor with B3LYP-D4's unscaled harmonic vibrations, from differences of its forces, with Grimme's free-rotor entropy for modes under about 100 cm⁻¹. Small imaginary wavenumbers, which waters' nearly free turns often give, count as real. The terms include the spin's multiplicity and the symmetry number, which for a complex and its clusters is that of its donors on the nearest ideal polyhedron, halved if it's chiral and its ligand isn't. A linear complex has the whole molecule's, if that is larger. Other forms, conformers and orbital degeneracy aren't counted. Solutes are at 1 mol/L, and water is the pure liquid.", "stand_ins": "So it searched again, with a closed-shell element standing in for the centre, for the forms and outer waters of [VF₆]⁻, and for the forms and outer waters of [VF₇]²⁻. DFT relaxed both results with the real element, and the second was taken if it was clearly lower or a new form.", "energies": "Final energies are single points by PySCF, in the def2-TZVPD basis with density fitting, in SMD's continuum of water at 25 °C, with SMD18's radii for Br and I and at least 2 Å for each metal. Elements past Kr have def2's scalar-relativistic core potentials, and there is no other relativity, no spin–orbit coupling and no counterpoise correction. The second continuum is C-PCM, with 1.2 times the van der Waals radii (1.32 Å for H, and at least 2.4 Å for metals) and no surface tensions. The values in a vacuum are on the same structures. There most ions with two or more negative charges don't bind their last electrons, which only the basis holds in. CCSD(T) is a composite estimate of its basis limit in a vacuum, with ωB97M-V's solvation energy added: Hartree–Fock in quadruple zeta, MP2's correlation extrapolated from triple and quadruple zeta (both by PySCF), and Psi4's DLPNO-CCSD(T) less its local MP2 in triple zeta, with its normal cut-offs, but for a tight one on pairs and looser ones on triples. The bases are jun-cc-pV(n+d)Z for H, B to F and Al to Cl, cc-pwCVnZ for the d block, and aug-cc-pwCVnZ less its highest diffuse shell for the heavier p block, with core potentials from Cu on. The d block's outer cores and the heavier p block's d shells are correlated, and other cores are frozen. On 14 small reactions of ours, the local approximation was 0.014 eV (0.6% of their mean size) from canonical CCSD(T) on average, and at most 0.04 eV (3%), and bound every complex a little too weakly. The local approximation can err more for a metal's oxo ions than for other species. On seven such reactions it was within 0.04 eV of canonical CCSD(T) for four, and off by 1.0, 2.2 and 2.3 powers of ten for the rest, the last being for HMnO₄'s pKa with no outer waters, which it puts at −2.0 against the canonical −4.3 (about 50% off).", "water": "With outer waters, a water molecule's chemical potential is the step from (H₂O)₁₂ to (H₂O)₁₃, by the means of about 16 searches of each. Without them, it's that of one molecule in the continuum, at 55.34 mol/L.", "properties": "Charges, spins and Wiberg's bond orders are of ωB97M-V's orbitals in SMD, in intrinsic atomic orbitals that are built on the free atoms' Hartree–Fock orbitals. The frontier levels are that calculation's too, where the lowest empty one is often a diffuse state, and the dipole is about the centre of mass.", "tests": "Of 464 species that were searched again with twice the starts, 13 came out over 14 kJ/mol lower with outer waters, which is 2.5 powers of ten in a constant, and 13 as much higher. The largest fall was 25 kJ/mol. Of 925 searches of outer waters on ions that had several, 1 ended over 25 kJ/mol above their middle one, or the lower of two. Such a stray is left out, but wouldn't be noticed in a complex with a ligand, which nearly always has only one. In 189 reactions with no outer waters, ωB97M-V/def2-QZVPPD was 2.9 kJ/mol from the main method on average (4.2% of their free energies' mean size). In 189 reactions with no outer waters, ωB97M-V by Psi4 was 0.9 kJ/mol from the main method on average (1.3% of their free energies' mean size).", "runs": "The runs below include those on rival forms, whose warnings needn't apply to the forms that are used."}, "results": [{"model": "with 12 outer waters", "equation": "[VF₆]⁻ + F⁻ ⇌ [VF₇]²⁻", "known_error": "Against 553 binding constants that were measured, or follow from measured constants, ωB97M-V's values with 12 outer waters were 2.5 powers of ten off on average (50% of their mean size), with a mean error of +1.8. The other methods' average misses were: PBE0-D3(BJ) 3.3, r²SCAN-D4 2.9, CCSD(T) 2.5 (on 131). Between like-charged cases that differ only in the ion or the ligand, the 2741 changes were off by 67% of their measured mean size, and 92% of the 1754 of a power of ten or more had the right sign. Within one oxidation state, the 2708 changes were off by 67% of their measured mean size, and 92% of the 1736 of a power of ten or more had the right sign. The check of ωB97M-V, whose marks were 2 powers of ten, 50% and 85%, was missed. For the 270 with a ligand that we class, like this one, as binding by one donor, the mean error was +0.3, with a standard deviation of 1.9. For the 12 with this case's charges, the mean error was −0.8, with a standard deviation of 2.0. For the 44 with this ligand, the mean error was +0.1, with a standard deviation of 1.5. Too few have this ion to give an error for those.", "scatter": "Independent searches of one solute's outer waters scatter by about 6 kJ/mol, which here is a standard deviation of about 1.5 in the value.", "log₁₀ K of binding": {"ωB97M-V": -12.8, "PBE0-D3(BJ)": -16.3, "r²SCAN-D4": -13.7, "CCSD(T)": -11.8}, "agreement": "The 4 methods agree in sign, and span 4.5, or 35% of ωB97M-V's value. They share the structures and the model of the water, whose errors aren't in that spread."}, {"model": "with no outer waters", "equation": "[VF₆]⁻ + F⁻ ⇌ [VF₇]²⁻", "known_error": "Against 553 binding constants that were measured, or follow from measured constants, ωB97M-V's values with no outer waters were 9.3 powers of ten off on average (185% of their mean size), with a mean error of +9.3. The other methods' average misses were: PBE0-D3(BJ) 10.0, r²SCAN-D4 10.1, LC-ωPBE-D3(BJ) 10.4, CCSD(T) 9.1 (on 188). Between like-charged cases that differ only in the ion or the ligand, the 2741 changes were off by 121% of their measured mean size, and 93% of the 1754 of a power of ten or more had the right sign. Within one oxidation state, the 2708 changes were off by 120% of their measured mean size, and 93% of the 1736 of a power of ten or more had the right sign. The check of ωB97M-V, whose marks were 2 powers of ten, 50% and 85%, was missed. For the 270 with a ligand that we class, like this one, as binding by one donor, the mean error was +6.9, with a standard deviation of 5.1. For the 12 with this case's charges, the mean error was +3.5, with a standard deviation of 5.4. For the 44 with this ligand, the mean error was +14.4, with a standard deviation of 3.7. Too few have this ion to give an error for those.", "log₁₀ K of binding": {"ωB97M-V": -7.7, "PBE0-D3(BJ)": -9.2, "r²SCAN-D4": -6.4, "LC-ωPBE-D3(BJ)": -10.4, "CCSD(T)": -6.8}, "agreement": "The 5 methods agree in sign, and span 4.0, or 52% of ωB97M-V's value. They share the structures and the model of the water, whose errors aren't in that spread.", "in_another_continuum": {"ωB97M-V in C-PCM": -8.9}}], "free_energy's_parts_kJ_per_mol": {"ωB97M-V energy in a vacuum": 306.9, "ωB97M-V SMD solvation": -289.9, "B3LYP-D4 nuclear motion, with spin and symmetry": 27.0, "total with no outer waters": 44.1, "ωB97M-V change to the model with outer waters": 28.9, "total with 12 outer waters": 73.0}, "species": [{"species": "[VF₆]⁻", "spin": "singlet", "coordination_number": 6, "shape": "octahedral", "bonds_to_the_centre": [{"donor": "F", "B3LYP-D4_lengths_Å": [1.785, 1.785, 1.785, 1.785, 1.785, 1.785], "ωB97M-V_bond_orders": [0.77, 0.77, 0.77, 0.77, 0.77, 0.77]}], "ωB97M-V_charges_e": {"V": 1.79, "F, on average": -0.47}, "ωB97M-V_levels_eV": {"highest filled": -13.21, "lowest empty": -2.51}, "ωB97M-V_dipole_D": 0.0, "ωB97M-V_SMD_solvation_energy_kJ_per_mol": -196.4, "CCSD_T1_diagnostic": 0.03, "B3LYP-D4_zero_point_energy_kJ_per_mol": 34.4, "B3LYP-D4_symmetric_stretch_of_the_bonds_to_the_centre_cm⁻¹": 656, "symmetry_number": 24, "searched": {"relaxations by the learned potential": 704, "constitutions ranked by DFT": 10, "forms that DFT began to relax": 3}, "its_clusters_with_outer_waters": [{"hydrogen_bonds_given_to_the_outer_waters": 0, "hydrogen_bonds_taken_from_them": 3, "ωB97M-V_charge_on_them_e": -0.1, "B3LYP-D4_bonds_to_the_centre_Å": {"F": [1.77, 1.771, 1.776, 1.794, 1.795, 1.799]}, "ωB97M-V_chemical_potential_less_that_with_no_outer_waters_kJ_per_mol": 26.8}]}, {"species": "F⁻", "spin": "singlet", "ωB97M-V_most_negative_donor's_charge_e": -1.0, "ωB97M-V_levels_eV": {"highest filled": -10.196, "lowest empty": 3.901}, "ωB97M-V_dipole_D": 0.0, "ωB97M-V_SMD_solvation_energy_kJ_per_mol": -358.7, "CCSD_T1_diagnostic": 0.0207, "B3LYP-D4_zero_point_energy_kJ_per_mol": 0.0, "symmetry_number": 1, "its_clusters_with_outer_waters": [{"hydrogen_bonds_given_to_the_outer_waters": 0, "hydrogen_bonds_taken_from_them": 5, "ωB97M-V_charge_on_them_e": -0.36, "ωB97M-V_chemical_potential_less_that_with_no_outer_waters_kJ_per_mol": -73.5}, {"hydrogen_bonds_given_to_the_outer_waters": 0, "hydrogen_bonds_taken_from_them": 4, "ωB97M-V_charge_on_them_e": -0.35, "ωB97M-V_chemical_potential_less_that_with_no_outer_waters_kJ_per_mol": -68.4}, {"hydrogen_bonds_given_to_the_outer_waters": 0, "hydrogen_bonds_taken_from_them": 4, "ωB97M-V_charge_on_them_e": -0.33, "ωB97M-V_chemical_potential_less_that_with_no_outer_waters_kJ_per_mol": -70.5}]}, {"species": "[VF₇]²⁻", "spin": "singlet", "coordination_number": 7, "shape": "pentagonal bipyramidal", "bonds_to_the_centre": [{"donor": "F", "B3LYP-D4_lengths_Å": [1.798, 1.798, 1.894, 1.894, 1.894, 1.894, 1.895], "ωB97M-V_bond_orders": [0.74, 0.74, 0.63, 0.62, 0.63, 0.63, 0.62]}], "ωB97M-V_charges_e": {"V": 1.8, "F, on average": -0.54}, "ωB97M-V_levels_eV": {"highest filled": -10.621, "lowest empty": -1.647}, "ωB97M-V_dipole_D": 0.01, "ωB97M-V_SMD_solvation_energy_kJ_per_mol": -845.0, "CCSD_T1_diagnostic": 0.0282, "B3LYP-D4_zero_point_energy_kJ_per_mol": 38.4, "B3LYP-D4_symmetric_stretch_of_the_bonds_to_the_centre_cm⁻¹": 588, "symmetry_number": 10, "searched": {"relaxations by the learned potential": 880, "constitutions ranked by DFT": 4, "forms that DFT began to relax": 9}, "B3LYP-D4_harmonic_wavenumbers_cm⁻¹": "42 55 206 208 291 292 298 299 319 397 399 460 482 484 504 506 588 591", "B3LYP-D4_atoms_Å": "V 0.000 0.000 0.000; F -1.307 -1.016 -0.920; F 1.083 0.061 1.554; F -0.422 0.906 -1.609; F -1.312 0.871 0.867; F 1.002 1.607 -0.048; F 1.312 -0.874 -0.865; F -0.355 -1.556 1.020", "its_clusters_with_outer_waters": [{"hydrogen_bonds_given_to_the_outer_waters": 0, "hydrogen_bonds_taken_from_them": 6, "ωB97M-V_charge_on_them_e": -0.32, "B3LYP-D4_bonds_to_the_centre_Å": {"F": [1.776, 1.777, 1.849, 1.884, 1.885, 1.892, 1.993]}, "ωB97M-V_chemical_potential_less_that_with_no_outer_waters_kJ_per_mol": -15.1}], "the_first_cluster's_B3LYP-D4_atoms_Å": "V 0.000 0.000 0.000; F -1.787 0.178 -0.573; F 1.076 -0.942 1.238; F -0.005 1.161 -1.484; F -0.322 1.275 1.194; F 1.727 0.629 -0.205; F 0.192 -1.389 -1.091; F -1.160 -1.160 1.131; O 1.644 0.528 7.163; H 1.369 0.633 6.219; H 1.542 1.411 7.547; O -1.163 -3.879 0.908; H -1.992 -4.015 1.424; H -1.027 -2.910 0.959; O -3.874 -1.331 1.546; H -2.954 -1.148 1.262; H -4.394 -1.398 0.711; O 2.927 0.383 2.719; H 2.361 -0.084 2.067; H 3.558 -0.286 3.025; O 0.878 0.782 4.535; H 1.649 0.655 3.931; H 0.242 0.065 4.291; O -3.539 -3.920 2.360; H -4.240 -4.454 1.957; H -3.739 -2.986 2.089; O -0.909 -1.180 3.824; H -0.590 -2.062 4.067; H -0.933 -1.185 2.841; O -1.831 -4.082 -1.732; H -2.480 -4.796 -1.821; H -1.602 -4.061 -0.766; O -5.283 -1.587 -0.831; H -4.487 -1.650 -1.422; H -5.701 -2.460 -0.879; O -2.974 -1.626 -2.270; H -2.483 -0.994 -1.706; H -2.557 -2.503 -2.090; O 2.205 2.220 -2.759; H 1.487 1.810 -2.235; H 1.771 2.527 -3.568; O -0.261 3.226 3.970; H 0.148 2.352 4.187; H -0.233 3.722 4.801"}], "run_times": ["a search by a learned potential (OrbMol-v2, with a cheap continuum), with single points by B3LYP-D4 in C-PCM water in PySCF, 2 runs (3 to 10 atoms): 18 to 43 s each on 8 vCPUs (AMD EPYC, Intel Xeon).", "relaxation of the likeliest forms by B3LYP-D4 in C-PCM water, in PySCF, 5 runs (3 to 8 atoms): 17 to 275 s each on 4 vCPUs (AMD EPYC, Intel Xeon).", "a search by a learned potential (OrbMol-v2, with a cheap continuum), with single points and forces by B3LYP-D4 in C-PCM water in PySCF (10 atoms): 83 s on 8 vCPUs (AMD EPYC).", "a search by a learned potential (OrbMol-v2, with a cheap continuum and a closed-shell stand-in for the centre), with single points by B3LYP-D4 in C-PCM water in PySCF (10 atoms): 54 s on 8 vCPUs (Intel Xeon).", "a search by a learned potential (OrbMol-v2, with a cheap continuum and a closed-shell stand-in for the centre), with single points and forces by B3LYP-D4 in C-PCM water in PySCF (10 atoms): 75 s on 8 vCPUs (Intel Xeon).", "vibrations by B3LYP-D4 in C-PCM water, in PySCF, 3 runs (3 to 8 atoms): 5 to 149 s each on 4 vCPUs (AMD EPYC, Intel Xeon).", "def2-TZVPD single points in PySCF, in four functionals in SMD water, and in ωB97M-V also in C-PCM and a vacuum, 6 runs (1 to 8 atoms): 8 to 268 s each on 4 vCPUs (AMD EPYC, Intel Xeon).", "a search for forms with more bound waters by a learned potential (OrbMol-v2, with a cheap continuum), with single points by B3LYP-D4 in C-PCM water in PySCF (10 atoms): 26 s on 8 vCPUs (AMD EPYC).", "a search of outer waters by a learned potential (OrbMol-v2, with a cheap continuum), 5 runs (37 to 44 atoms): 409 to 774 s each on 32 vCPUs (AMD EPYC).", "relaxation with outer waters by B3LYP-D4 in C-PCM water, in PySCF, 7 runs (37 to 44 atoms): 219 to 1,833 s each on 16 vCPUs (AMD EPYC).", "a search of outer waters by a learned potential (OrbMol-v2, with a cheap continuum), with a closed-shell stand-in for the centre, 2 runs (43 to 44 atoms): 508 to 934 s each on 32 vCPUs (AMD EPYC, Intel Xeon).", "vibrations with outer waters by B3LYP-D4 in C-PCM water, in PySCF, 6 runs (37 to 44 atoms): 590 to 1,918 s each on 32 vCPUs (AMD EPYC, Intel Xeon).", "def2-TZVPD single points in PySCF, in three functionals in SMD water, 2 runs (43 to 44 atoms): 1,007 to 1,308 s each on 16 vCPUs (AMD EPYC, Intel Xeon).", "single point by B3LYP-D4 in C-PCM water, in PySCF (1 atoms): 10 s on 4 vCPUs (AMD EPYC).", "def2-TZVPD single points in PySCF, in three functionals in SMD water, 3 runs (37 atoms): 510 to 528 s each on 8 vCPUs (AMD EPYC).", "a search by a learned potential (OrbMol-v2, with a cheap continuum), with single points by B3LYP-D4 in C-PCM water in PySCF (8 atoms): 70 s on 16 vCPUs (AMD EPYC).", "a search by a learned potential (OrbMol-v2, with a cheap continuum), with single points and forces by B3LYP-D4 in C-PCM water in PySCF (8 atoms): 58 s on 16 vCPUs (AMD EPYC).", "a search by a learned potential (OrbMol-v2, with a cheap continuum and a closed-shell stand-in for the centre), with single points by B3LYP-D4 in C-PCM water in PySCF (8 atoms): 61 s on 16 vCPUs (AMD EPYC).", "a search by a learned potential (OrbMol-v2, with a cheap continuum and a closed-shell stand-in for the centre), with single points and forces by B3LYP-D4 in C-PCM water in PySCF (8 atoms): 54 s on 16 vCPUs (Intel Xeon)."]}